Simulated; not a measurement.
{"formula": "(C4H6O2N2)(C2H2O4)·2H2O", "space_group": "P-1", "property": "Bader charges", "method": {"name": "r²SCAN+rVV10, with Bader's analysis of the density", "program": "our DFT code", "known_error": "In our tests on over 100 crystals, our DFT code's and VASP's mean charges of an element differed by 0.01 e in the median, and by about 0.3 e at most, in perchlorates, where our DFT code's match a calculation with all the electrons."}, "notes": ["Sites are numbered by element in the order of the structure's list, and are given only where an element's atoms differ by 0.05 e or more.", "A Bader charge is not an oxidation state: in a salt it's usually smaller, and in an alloy it also counts how the atoms share the space.", "Our own script averages the atoms' charges, and gives any maximum of the density on a bond between two like atoms of a non-metal or metalloid to those atoms.", "The remaining notes are on the crystal's structure and ground state.", "In a crystal of molecules, the gap in r²SCAN+rVV10 was typically 35 to 45% narrower than by G₀W₀ in our tests."], "structure": {"cell": {"a": 6.094, "b": 6.064, "c": 7.18, "alpha": 84.91, "beta": 82.35, "gamma": 65.17}, "sites": [["C", "2i", 0.1015, 0.2847, 0.1217], ["C", "2i", 0.1563, 0.6136, 0.9234], ["C", "2i", 0.3982, 0.5999, 0.4486], ["H", "2i", 0.0645, 0.6852, 0.3897], ["H", "2i", 0.099, 0.2802, 0.2745], ["H", "2i", 0.1908, -0.0021, 0.7445], ["H", "2i", 0.1879, 0.0957, 0.0788], ["H", "2i", 0.2944, 0.1893, 0.6563], ["H", "2i", 0.4146, 0.3608, 0.067], ["O", "2i", 0.1454, 0.1693, 0.7043], ["O", "2i", 0.2081, 0.5525, 0.4578], ["O", "2i", 0.288, 0.7194, 0.854], ["O", "2i", 0.4206, 0.7776, 0.3707], ["N", "2i", 0.2397, 0.417, 0.0338]], "relaxed_in": "r²SCAN+rVV10", "starting_structure": "a measured one from the Crystallography Open Database"}, "values": {"mean_charges_e": {"C": 1.22, "H": 0.45, "O": -1.25, "N": -1.33}, "charges_of_unlike_sites_e": {"C1": 0.37, "C2": 1.55, "C3": 1.75, "H1": 0.67, "H2": 0.11, "H3": 0.65, "H4": 0.09, "H5": 0.64, "H6": 0.51}, "mean_basin_volumes_Å3": {"C": 5.7, "H": 3.2, "O": 16.9, "N": 13.2}}, "ground_state": {"method": "r²SCAN+rVV10", "program": "our DFT code", "energy_above_hull_meV_per_atom": 120, "magnetic_order": "none"}, "notes_on_the_results": {"notes": ["The remaining notes are on the crystal's structure and ground state.", "Its volume ends 5% smaller than in the measured structure from which it began. The calculation leaves out thermal and zero-point expansion.", "Another structure of this formula, a measured one (COD 2102809) in space group P2_1/c, made of separate C₆H₁₂O₈N₂ molecules, lies 11 meV per atom below the crystal."]}, "run_times": {"this_property": ["Our DFT code, r²SCAN+rVV10 single point with Bader charges (28 atoms, 180 k-points): 16 s on 16 vCPUs (AMD EPYC)."]}}